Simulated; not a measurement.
{"formula": "MgRhF6", "space_group": "C2/m", "property": "relaxed structure and formation energy", "method": {"name": "r²SCAN+rVV10", "program": "dft", "known_error": "On layered crystals in our tests, it missed measured formation enthalpies by 0.08 eV per atom and volumes by 1.9% on average; but in 131 F-rich crystals, r²SCAN+rVV10, mostly without a U, made every volume smaller than the measured one, by 6% on average. Its competing phases and elements may have used any of our builds. Put on one zero, their energies agreed within 0.13 meV per atom in nine of ten, but about one magnetic run in fifty ended in another state."}, "notes": ["A learned potential took the relaxation's first steps, and DFT finished it. No distortion of lower symmetry was looked for, except any that an order of spins or orbitals brings, so the crystal may be unstable against one.", "The hull is built from a list of measured and predicted phases of these elements, in the same method. Most of those were relaxed by a learned potential and then loosely by DFT, which in a few left the potential's cell as it was.", "In our tests the cohesive energies of 22 transition metals missed by 0.4 eV per atom on average, and a compound carries its elements' errors in proportion.", "A label such as F1 counts that element's sites, in the structure's order.", "The formation energy is relative to hcp Mg, fcc Rh and F₂ molecules.", "Without a U, the gap in r²SCAN+rVV10 of a compound with moments on an open d shell can be several times too narrow.", "The calculation leaves out spin–orbit coupling, which is strong on Rh, and can change or remove the moments, and with them the order and any gap.", "r²SCAN+rVV10 can choose the wrong magnetic order, or give one to a crystal that really has none."], "caution": "Some of these results are doubtful; see the notes after them.", "structure": {"cell": {"a": 4.914, "b": 8.176, "c": 4.915, "beta": 103.54}, "sites": [["Mg", "2a", 0, 0, 0], ["Rh", "2d", 0, 0.5, 0.5], ["F", "4i", 0.2491, 0, 0.7386], ["F", "8j", 0.2378, 0.3476, 0.7469]], "relaxed_in": "r²SCAN+rVV10", "before_relaxation": {"source": "a calculated one from the Alexandria database", "space_group": "C2/m", "cell": {"a": 5.017, "b": 8.741, "c": 5.01, "beta": 103.61}, "sites": [["Mg", "2a", 0, 0, 0], ["Rh", "2d", 0, 0.5, 0.5], ["F", "4i", 0.25, 0, 0.7387], ["F", "8j", 0.2392, 0.3558, 0.7476]]}}, "values": {"formation_energy_eV_per_atom": -2.489, "energy_above_hull_meV_per_atom": 47, "cohesive_energy_eV_per_atom": 4.11, "band_gap_eV": 0.48, "gap_is_direct": true, "least_direct_gap_eV": 0.48, "density_g_per_cm3": 4.17, "volume_Å3_per_atom": 12.0, "magnetic_order": "ferromagnetic", "kind_of_order_is_decided_in_this_method": false, "net_moment_μB_per_formula_unit": 1.0, "dimensions_of_bonding": 2, "is_polar": false, "nearest_neighbours_Å": {"Rh–F": 1.89, "Mg–F": 1.97}, "neighbours": {"Mg": "6 F (2 at 1.97 and 4 at 2.00 Å) [MgF₆ octahedron, angles 77 to 103°]", "Rh": "6 F (2 at 1.89 and 4 at 1.93 Å) [RhF₆ octahedron, angles 80 to 100°]", "F1": "1 Rh at 1.89 Å and 1 Mg at 1.97 Å", "F2": "1 Rh at 1.93 Å and 1 Mg at 2.00 Å"}, "shortest_distances_of_other_pairs_Å": {"Mg–Rh": 3.04}, "lowest_mixture_of_other_formulas": [{"formula": "MgRh2F12", "space_group": "P-1", "share_of_atoms": 0.469, "formation_energy_eV_per_atom": -2.033, "structure_is_from": "our own calculations"}, {"formula": "MgF2", "space_group": "P4_2/mnm", "share_of_atoms": 0.281, "formation_energy_eV_per_atom": -3.872, "structure_is_from": "the Materials Project"}, {"formula": "RhF3", "space_group": "R-3c", "share_of_atoms": 0.25, "formation_energy_eV_per_atom": -1.832, "structure_is_from": "the Materials Project"}], "energy_above_that_mixture_meV_per_atom": 11}, "notes_on_the_results": {"notes": ["Through its 6 F, Mg shares edges with 2 Rh, and corners with 2 Rh. Through its 6 F, Rh shares edges with 2 Mg, and corners with 2 Mg.", "The strongest bonds, judged by their lengths, form layers, and the shortest contact between those is F–F at 2.84 Å.", "The crystal lies 47 meV per atom above another structure of this formula, one from the Materials Project in space group R-3. That structure has a formation energy of −2.535 eV per atom and 11.9 Å³ per atom, and is listed with 8 atoms in its primitive cell. On its own mesh of k-points, that structure's gap is 0.3 eV in r²SCAN+rVV10 (a full calculation may find another magnetic order, and a gap that differs by about 1 eV). The Materials Project or the COD lists a sample in that space group.", "The magnetic order is undecided, since an order that lay near or below parallel spins in rougher runs has no final run on this structure.", "A distortion to a lower symmetry strains the crystal by up to 0.8% and shifts atoms by up to 0.01 Å, which is averaged out in the structure that is given. Before that averaging, Rh has 6 F (2 at 1.89, 2 at 1.91 and 2 at 1.95 Å).", "The band gap is direct, at a point near k = (0.42, 0.49, −0.31). Both edges of the gap belong to the minority spin. The valence bands are as high at a point near k = (0.36, 0.2, 0.36), to within 0.01 eV. The conduction bands are as low at a point near k = (0.52, 0.37, −0.28), to within 0.01 eV. Here k is in the reciprocal axes of the conventional cell."]}, "run_times": {"relaxation_and_ground_state": ["The learned potential PET-MAD, first guess at the structure, which DFT may not use (8 atoms): 14 s on 4 vCPUs (AMD EPYC).", "r²SCAN+rVV10 single point, 6 runs (8 atoms): from 6 s (128 k-points, light settings) to 10 s (180 k-points, spin-polarised, light settings) on 4 vCPUs (AMD EPYC), summing to 50 s.", "r²SCAN+rVV10 single point, 9 runs (spin-polarised): from 5 s (16 atoms, 64 k-points, light settings) to 12 s (8 atoms, 448 k-points) on 16 vCPUs (AMD EPYC), summing to 70 s.", "r²SCAN+rVV10 relaxation, 5 runs (spin-polarised): from 9 s (8 atoms, 432 k-points, 2 steps) to 68 s (16 atoms, 240 k-points, 12 steps) on 16 vCPUs (AMD EPYC), summing to 2.1 min.", "r²SCAN+rVV10 single point with band energies, 2 runs (8 atoms, 448 k-points, spin-polarised): 14 s (bands at 90 k-points) and 19 s (bands at 704 k-points) on 16 vCPUs (AMD EPYC).", "Together these used 65 vCPU-minutes."]}}